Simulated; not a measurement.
{"formula": "LaGeF", "space_group": "Cmcm", "property": "electric field gradients and quadrupole couplings", "method": {"name": "r²SCAN", "program": "dft", "known_error": "In our tests on 74 crystals, 83 quadrupole couplings of various elements lay typically 10% from the measured ones, and within 25% four times in five, though small ones can be far off."}, "notes": ["The gradients are for atoms at rest. Vzz is the tensor's principal value of largest size. A coupling is the size of eQVzz/h, for the isotope's tabulated quadrupole moment Q (Stone, IAEA, INDC(NDS)-0833, 2021)."], "caution": "Some of these results are doubtful; see the notes after them.", "values": {"sites": {"La": {"Vzz_1e21_V_per_m2": -3.75, "asymmetry": 0.61, "Vzz_axis": "along c", "isotope": "139La", "quadrupole_coupling_size_MHz": 18.7, "highest_NQR_line_MHz": 3.84}, "Ge": {"Vzz_1e21_V_per_m2": -8.56, "asymmetry": 0.71, "isotope": "73Ge", "quadrupole_coupling_size_MHz": 40.6, "highest_NQR_line_MHz": 6.48}, "F": {"Vzz_1e21_V_per_m2": 0.76, "asymmetry": 0.27}}}, "structure": {"cell": {"a": 4.202, "b": 14.097, "c": 4.021}, "sites": [["La", "4c", 0, 0.1379, 0.25], ["Ge", "4c", 0, 0.4485, 0.25], ["F", "4c", 0, 0.745, 0.25]], "relaxed_in": "r²SCAN", "starting_structure": "a calculated one from the Alexandria database"}, "ground_state": {"method": "r²SCAN", "program": "dft", "energy_above_hull_meV_per_atom": 0, "magnetic_order": "none"}, "notes_on_the_results": {"notes": ["At Ge and F, a coarser mesh of k-points may change the gradient by up to a quarter, or by 0.04 × 10²¹ V/m² where it is small.", "The remaining notes are on the crystal's structure and ground state.", "The ground state's bands, in r²SCAN, touch or overlap only slightly, and that functional can close a real gap."]}, "run_times": {"this_property": ["r²SCAN single point with electric field gradients (6 atoms, 3,200 k-points): 16 s on 16 vCPUs (AMD EPYC).", "r²SCAN single point with electric field gradients (6 atoms, 1,500 k-points): 24 s on 4 vCPUs (AMD EPYC).", "Together these used 5.9 vCPU-minutes."]}}